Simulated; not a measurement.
{"formula": "GeSe", "space_group": "R3m", "property": "Bader charges", "method": {"name": "r²SCAN, with Bader's analysis of the density", "program": "our DFT code", "known_error": "In our tests on over 100 crystals, our DFT code's and VASP's mean charges of an element differed by 0.01 e in the median, and by about 0.3 e at most, in perchlorates, where our DFT code's match a calculation with all the electrons."}, "notes": ["A Bader charge is not an oxidation state: in a salt it's usually smaller, and in an alloy it also counts how the atoms share the space.", "Our own script averages the atoms' charges, and gives any maximum of the density on a bond between two like atoms of a non-metal or metalloid to those atoms."], "caution": "The crystal's structure or ground state is in some doubt; see the notes after the results.", "values": {"mean_charges_e": {"Ge": 0.69, "Se": -0.69}, "mean_basin_volumes_Å3": {"Ge": 19.7, "Se": 28.0}}, "structure": {"cell": {"a": 3.914, "c": 10.776}, "sites": [["Ge", "3a", 0, 0, 0], ["Se", "3a", 0, 0, 0.4569]], "relaxed_in": "r²SCAN", "starting_structure": "a calculated one from the Alexandria database"}, "ground_state": {"method": "r²SCAN", "program": "our DFT code", "energy_above_hull_meV_per_atom": 68, "magnetic_order": "none"}, "notes_on_the_results": {"notes": ["The remaining notes are on the crystal's structure and ground state.", "Another structure of this formula, one from Alexandria in space group R-3m, lies 64 meV per atom below the crystal.", "Another structure of this formula, a measured one (COD 1528768) in space group Pnma, lies 31 meV per atom below the crystal.", "In r²SCAN, a gap as narrow as this crystal's is often half the real one, or less."]}, "run_times": {"this_property": ["Our DFT code, r²SCAN single point with Bader charges (2 atoms, 800 k-points): 6 s on 4 vCPUs (AMD EPYC)."]}}